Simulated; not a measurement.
{"formula": "Fe3(PO4)2(OH)2", "space_group": "P2_1/c", "property": "electronic permittivity and Born charges", "method": {"name": "HSE06 perturbation theory, with the ions held, on the structure from r²SCAN+U (U = 2.5 eV on Fe), in its magnetic order", "program": "dft", "known_error": "In our tests of HSE06 on 15 magnetic insulators, beside four in which it gave no value or didn't finish, the electronic permittivity was typically 6% from the measured one, and no crystal's mean error was much over 10%, except in two compounds of Eu, whose values were 20 and 51% too high, but no tested crystal was molecular or hydrogen-bonded."}, "notes": ["The indices and the reflectance, at normal incidence, hold well below the gap and above the vibrations, and the polarisability is by Clausius and Mossotti's relation. A single permittivity is a mean over directions, and the single index and the reflectance follow from the mean electronic permittivity. The principal indices are listed lowest first, and the birefringence is their spread.", "Tensors have x along a and y in the plane of a and b, and a Born tensor is that of the atom at its site's listed position, with a row for each direction of the field. An element's sites are numbered in the structure's order.", "The structure's stability wasn't tested in HSE06.", "The remaining notes are on the crystal's structure and ground state.", "In our tests on oxides, the gap in r²SCAN with a U missed measured ones by 0.5 eV on average, and was about as often too wide as too narrow.", "r²SCAN+U can choose the wrong magnetic order, or give one to a crystal that really has none."], "caution": "Some of these results are doubtful; see the notes after them.", "values": {"electronic_permittivity": 3.79, "refractive_index": 1.95, "principal_refractive_indices": [1.834, 1.988, 2.012], "birefringence": 0.178, "reflectance_below_the_gap": 0.103, "electronic_polarisability_Å3_per_formula_unit": 20.6, "electronic_permittivity_tensor": [[4.04, 0, 0.07], [0, 3.95, 0], [0.07, 0, 3.37]], "born_charges_e": [{"site": "Fe1", "mean": 1.75, "tensor": [[1.61, -0.77, -0.22], [-0.51, 1.48, 0.2], [-0.12, -0.04, 2.14]]}, {"site": "Fe2", "mean": 4.13, "tensor": [[4.45, -0.36, -0.04], [-0.17, 4.2, -0.05], [0.26, -0.12, 3.75]]}, {"site": "H", "mean": 0.59, "tensor": [[0.93, -0.3, 0.21], [-0.3, 0.5, -0.14], [0.14, -0.05, 0.36]]}, {"site": "P", "mean": 4.26, "tensor": [[4.44, 0.83, 0.83], [-0.74, 4.29, 0.13], [-0.11, -0.07, 4.06]]}, {"site": "O1", "mean": -2.0, "tensor": [[-2.15, 0.34, -0.68], [0.96, -2.15, 0.8], [-0.81, 0.64, -1.7]]}, {"site": "O2", "mean": -1.97, "tensor": [[-2.18, 0.87, 0.73], [0.19, -1.99, -0.56], [0.64, -0.79, -1.73]]}, {"site": "O3", "mean": -1.73, "tensor": [[-1.66, 0.22, 0.21], [0.19, -1.28, -0.56], [0.42, -0.17, -2.26]]}, {"site": "O4", "mean": -2.06, "tensor": [[-1.79, 0.05, 0.14], [0.64, -2.68, -1.05], [0.43, -0.91, -1.71]]}, {"site": "O5", "mean": -2.1, "tensor": [[-2.84, -0.92, -1.3], [-0.42, -1.61, -0.58], [-0.9, -0.55, -1.84]]}]}, "measured": ["Measured: refractive index 1.81 (barbosalite, at 589 nm, mean index, natural mineral, minor Mn)."], "structure": {"cell": {"a": 7.226, "b": 7.6, "c": 7.52, "beta": 119.88}, "sites": [["Fe", "2a", 0, 0, 0], ["Fe", "4e", 0.2675, 0.2312, 0.4907], ["H", "4e", 0.3943, 0.0633, 0.2966], ["P", "4e", 0.2467, 0.6091, 0.2417], ["O", "4e", 0.0518, 0.7258, 0.1053], ["O", "4e", 0.1804, 0.0185, 0.8606], ["O", "4e", 0.2641, 0.1348, 0.2377], ["O", "4e", 0.3179, 0.5008, 0.1145], ["O", "4e", 0.4301, 0.7264, 0.3885]], "relaxed_in": "r²SCAN+U (U = 2.5 eV on Fe)", "starting_structure": "a measured one from the Crystallography Open Database"}, "ground_state": {"method": "r²SCAN+U", "program": "dft", "energy_above_hull_meV_per_atom": 0, "magnetic_order": "antiferromagnetic"}, "notes_on_the_results": {"notes": ["Where the gap without exact exchange is narrow or closed, as it is here, HSE06's electronic permittivity can be far off."]}, "run_times": {"this_property": ["HSE06 single point (34 atoms, 3×3×3 k-mesh, spin-polarised): 20 min on 16 vCPUs (Intel Xeon).", "HSE06 DFPT permittivity and Born charges with their ground state (34 atoms, 3×3×3 k-mesh, further k-points of its own for the field's response, spin-polarised): 21 min on 32 vCPUs (Intel Xeon).", "Together these used 17 vCPU-hours."]}}